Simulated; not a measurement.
{"formula": "Ca2CuO2I", "space_group": "R-3m", "property": "effective masses", "method": {"name": "r²SCAN without spin–orbit coupling or phonons, as the bare bands' conductivity masses, averaged over each edge's carriers at 300 K", "program": "The DFT code and BoltzTraP2 26.3.1", "known_error": "In our tests against HSE06 with spin–orbit coupling, r²SCAN's mean masses were 8% off for the electrons of 12 semiconductors and 13% off for the holes of nine, which were mostly too light."}, "notes": ["A carrier's mass is the harmonic mean over directions.", "The distance to the next band is the least at one k-point, among the states within 0.1 eV of the edge.", "Spin–orbit coupling on its heavy atoms can change the masses markedly.", "Coordinates of k are in the reciprocal axes of the conventional cell.", "The remaining notes are on the crystal's structure and ground state.", "r²SCAN binds monovalent Cu in oxides too weakly against divalent Cu and the metal, by about 0.1 eV for each Cu atom in our test against measurement. So it makes Cu₂O unstable against CuO and Cu, though the real one is stable. r²SCAN binds monovalent Cu in halides too weakly against divalent Cu and the metal, by 0.3 to 0.5 eV for each Cu atom in our tests against measurement. So it makes the real CuCl, CuBr and CuI unstable, and halides with less Cu too stable.", "r²SCAN puts Cu's and Ag's filled d levels too high, so such a compound's gap is typically 0.8 to 1.5 eV too narrow, and can close.", "With spin–orbit coupling a gap in r²SCAN is usually too narrow, so it needn't be nearer the real one than the gap without."], "values": {"electron_mass_mₑ": 1.1, "electron_masses_by_direction_mₑ": {"in the ab plane": 0.9, "along c": 2.6}, "electron_density_of_states_mass_mₑ": 2.6, "effective_density_of_conduction_states_at_300_K_per_cm3": 1.1e+20, "conduction_bottom_at": "zone-boundary point k = (0.5, 0, 0.5)", "distance_to_the_next_conduction_band_eV": 1.5, "hole_mass_mₑ": 2.1, "hole_masses_by_direction_mₑ": {"in the ab plane": 1.8, "along c": 3.2}, "hole_density_of_states_mass_mₑ": 2.8, "effective_density_of_valence_states_at_300_K_per_cm3": 1.1e+20, "valence_top_at": "zone-boundary point k = (0, 0, 1.5)", "distance_to_the_next_valence_band_eV": 0.0}, "structure": {"cell": {"a": 3.851, "c": 28.872}, "sites": [["Ca", "6c", 0, 0, 0.2512], ["Cu", "3a", 0, 0, 0], ["O", "6c", 0, 0, 0.0623], ["I", "3b", 0, 0, 0.5]], "relaxed_in": "r²SCAN", "starting_structure": "a calculated one from the Alexandria database"}, "ground_state": {"method": "r²SCAN", "program": "dft", "energy_above_hull_meV_per_atom": 65, "magnetic_order": "none"}, "notes_on_the_results": {"notes": ["Two bands meet at the valence top, to within 5 meV."]}, "run_times": {"this_property": ["r²SCAN single point with band energies, 4 runs (6 atoms, 100 k-points): from 7 s (bands at 34 k-points) to 21 s (bands at 207 k-points) on 4 vCPUs (Intel Xeon), summing to 54 s.", "r²SCAN single point with band energies, 2 runs (6 atoms, 100 k-points, bands at 320 k-points): 18 s each on 16 vCPUs (Intel Xeon).", "BoltzTraP2, band interpolation and Boltzmann transport (6 atoms, 5 bands, 485 irreducible k-points): 34 s on 4 vCPUs (AMD EPYC).", "Together these used 15 vCPU-minutes."]}}